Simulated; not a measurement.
{"formula": "CuMgVO4", "space_group": "Cmcm", "property": "point defect", "of": {"defect": "Al on Mg's site"}, "method": {"name": "r²SCAN supercell at one k-point, searched from several starting structures in PBEsol, corrected for its size, and set against HSE06's band edges", "program": "VASP 6.6.1, with our DFT code for the band edges and the permittivity, our DFT code for the search for higher spins, and pydefect 0.10.1 for the correction"}, "notes": ["Charges from +1 to −1 were calculated, in a supercell of 84 atoms whose images lie 9.6 Å apart. There, at one mean-value k-point, away from Γ, VASP relaxed ten defect structures with PBEsol, and then, with r²SCAN, the best at each charge that the defect held. A relaxation stops, often at its first step in the second functional, once it is predicted to gain under 4 meV more in the first or 8 meV in the second, and that gain is counted. One that runs out of steps may have up to 50 meV left. The size correction (after Kumagai and Oba) uses a static permittivity of 9.6 to 16.5 by axis.", "The remaining notes are on the crystal's structure and ground state.", "r²SCAN binds monovalent Cu in oxides too weakly against divalent Cu and the metal, by about 0.1 eV for each Cu atom in our test against measurement. So it makes Cu₂O unstable against CuO and Cu, though the real one is stable.", "r²SCAN puts Cu's and Ag's filled d levels too high, so such a compound's gap is typically 0.8 to 1.5 eV too narrow, and can close."], "caution": "Some of these results are doubtful; see the notes after them.", "values": {"host_band_gap_eV": 2.64, "stable_charges": [1, 0], "further_charges_may_be_stable": true, "transition_levels": [{"charges": "+1/0", "above_valence_band_eV": 1.95, "below_conduction_band_eV": 0.69, "kind": "electron localised at the defect"}], "formation_energy_with_fermi_level_at_valence_band_top_eV": {"+1": -0.3, "0": 1.64}, "formation_energy_with_fermi_level_in_mid_gap_eV": 1.01, "growth_for_these_energies": {"favours_the_defect": "most", "chemical_potentials_from_elements_at_0_K_eV": {"Al": -6.07, "Mg": -4.92}, "in_equilibrium_with": ["the phases into which the crystal would decompose, in its place", "solid CuO from the Materials Project", "solid Mg₂V₂O₇ from the Materials Project", "solid CuAlO₂ from the Materials Project", "solid Cu₂V₂O₇ from the Materials Project"]}, "unpaired_electrons": {"+1": 0, "0": 1}, "capture_of_a_carrier": {"charge_before": 0, "captures": "hole", "zero_phonon_line_eV": 1.95, "relaxation_energy_eV": 0.41, "mean_phonon_energy_meV": 79, "huang_rhys_factor": 5.2, "classical_barrier_to_nonradiative_capture_eV": 1.42, "emission_peak_if_radiative_eV": 1.53, "emission_width_at_300_K_eV": 0.45}}, "structure": {"cell": {"a": 5.7, "b": 8.624, "c": 6.246}, "sites": [["Cu", "4c", 0, 0.3362, 0.25], ["Mg", "4a", 0, 0, 0], ["V", "4c", 0, 0.6436, 0.25], ["O", "8f", 0, 0.2412, 0.5299], ["O", "8g", 0.2479, 0.0231, 0.25]], "relaxed_in": "r²SCAN", "starting_structure": "a calculated one from the Materials Project"}, "ground_state": {"method": "r²SCAN", "program": "our DFT code", "energy_above_hull_meV_per_atom": 19, "magnetic_order": "none"}, "notes_on_the_results": {"notes": ["Aligned by the mean electrostatic potential, HSE06's valence-band top lies 0.94 eV below r²SCAN's, and its conduction-band bottom 0.35 eV above r²SCAN's, whose gap is 1.35 eV with the supercell's settings. Unless it is said below, a deep level stays put while those edges move, so its depth changes by that edge's shift.", "At the level (+1/0) the electron is localised on a single V (one with 4 O neighbours). Its energy is taken from the orbital that it fills, in the distorted cell with that orbital empty, since r²SCAN would spread it out, and moves with the conduction-band bottom from r²SCAN to HSE06.", "At a charge of +1, it has 6 O at 1.91 to 1.96 Å, where Mg had 6 O at 2.09 to 2.12 Å. At a charge of −1, with two unpaired electrons and 74% of the atoms' spin on six V, it has 6 O at 1.90 to 1.97 Å, where Mg had 6 O at 2.09 to 2.12 Å. At a charge of 0 the defect has the localised electron. 68% of its orbital is on one V. The V's 4 bonds to O, of 1.70 to 1.78 Å, lengthen by 0.04 Å.", "These energies put the crystal 19 meV per atom above its competing phases of other formulas, which is within the functional's error, so it is taken as level with them, which narrows the chemical potentials' range or fixes them.", "Where a closed shell's last filled and first empty orbitals lay close in energy and were at least partly localised, our DFT code relaxed it in r²SCAN both without spin and as a triplet. For the charge of −1, where they lay 0.05 eV apart, the triplet was then relaxed in VASP too, and there it lies 0.98 eV lower than the closed shell once the spread carriers have moved with the band edges (0.27 eV lower before), and so takes its place. No state with opposed spins and no net moment was sought.", "At a charge of 0 the defect can capture a hole from the valence-band top, which frees 1.95 eV. The atoms then move, by 1.0 amu^½ Å in mass-weighted distance, and give 0.41 eV to phonons, so the emission peaks at 1.53 eV. Of that relaxation, 0.20 eV is the correction for the cell's size, mostly for the ions' polarisation beyond it. The motion and its forces are only those within the cell. By the forces that set off that motion, the phonons' mean energy is 79 meV, and so the Huang–Rhys factor is 5.2. That makes the band 0.43 eV wide at half its height in the cold, and 0.45 eV at 300 K. The two states' parabolas cross 1.4 eV up, which is the classical barrier to capture without light. Any error in HSE06's gap passes into these energies. Stiff modes rule the phonons' mean energy, so the Huang–Rhys factor is a lower bound. The hole is taken from its band's edge, though by this method it first traps itself in this crystal, by 0.19 eV, which would lower the zero-phonon line by as much. In our tests in GaN, this method's emission peaks were 0.15 to 0.9 eV too low.", "At a charge of −1 the extra electrons spread widely from each of the search's usual starting structures that settled in PBEsol, whose conduction band lies too low. A DX centre isn't ruled out.", "At a charge of −1, but for the move of the conduction-band bottom to HSE06's, electrons are bound hardly more deeply than in the perfect crystal, if at all, and may lie on the host. So that charge isn't counted. By this method an electron also traps itself in the perfect crystal, by 0.24 eV, so no more than the rest of its depth binds it to the defect. Whether a charge more negative than 0 is stable isn't known, since that turns on an energy that this method can't give.", "These numbers aren't settled, and are only for information. With the Fermi level at the valence-band top, the formation energy came out at 3.92 eV at a charge of −1. Counted from the valence-band top, the runs put the level (0/−1) at 2.28 eV.", "O₂ is taken as no richer than at 1000 K and 1 bar, and all else is at 0 K. With the Fermi level less than 0.30 eV above the valence-band top its energy is below zero, so it would form until it had pushed the Fermi level back.", "Each charge's spin was chosen at a k-point that splits degenerate levels, and in PBEsol unless another came close there or a triplet was run as above, so a higher one may be the true one. Only the nearest neighbours are listed, so longer bonds may be left out. In such a compound of V, HSE06's gap may be too wide as well as too narrow, and the levels' depths err with it. The edges' error also passes into the formation energies of charged states, and of those with a shallow or localised carrier."], "on_the_method": {"known_error": "Twenty donors' levels were 0.15 eV from measured ones on average, but the seven deeper than 0.1 eV were 0.4 off and the worst 1.4; formation energies were 0.5 eV off for Schottky and Frenkel pairs, nearly all in halides, and a like calculation of neutral oxygen vacancies was 0.8 eV off."}}, "run_times": {"this_property": ["Our DFT code, r²SCAN single point (14 atoms, 60 k-points): 9 s on 4 vCPUs (AMD EPYC).", "Our DFT code, HSE06 single point with band energies (14 atoms, 180 k-points, bands at 3 k-points): 1.7 min on 16 vCPUs (AMD EPYC).", "Our DFT code, r²SCAN single point with band energies (14 atoms, 180 k-points, bands at 4 k-points): 14 s on 4 vCPUs (AMD EPYC).", "Our DFT code, r²SCAN DFPT Γ-point phonons, permittivity and Born charges with their ground state (14 atoms, 128 k-points, further k-points of its own for the field's response): 36 s on 16 vCPUs (AMD EPYC).", "pydefect, finite-size charge corrections, 19 runs: 2 to 4 s each on 4 vCPUs (AMD EPYC), summing to 46 s.", "Our DFT code, r²SCAN relaxation of a supercell's atoms, to compare its spins, 2 runs (84 atoms, 1 k-point): 71 s (2 steps) and 7.1 min (spin-polarised, 4 steps) on 4 vCPUs (Intel Xeon).", "Its runs, timed or not, include those on the perfect crystal, and any on an element, but not those behind its hull of competing phases."]}}